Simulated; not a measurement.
{"formula": "CsCu2PtCl8", "space_group": "R-3", "property": "magnetic ground state among collinear orders", "method": {"name": "r²SCAN+rVV10", "program": "dft", "known_error": "On oxides and halides that come out as metals without a U in our tests, it told rightly whether a magnet has a net moment or is an antiferromagnet in 25 of 44, and gave moments to 32 of 38 that have no magnetic order. Its competing phases and elements may have used any of our builds. Put on one zero, their energies agreed within 0.13 meV per atom in nine of ten, but about one magnetic run in fifty ended in another state."}, "notes": ["The moments are spins alone, and a site's is that within a sphere whose radius is about 0.4 of its atom's shortest bond.", "A label such as Cl1 counts that element's sites, in the structure's order.", "The values with spin–orbit coupling rest on a further run, with no atom moved and the spins started along c. All the others leave it out.", "r²SCAN binds monovalent Cu in halides too weakly against divalent Cu and the metal, by 0.3 to 0.5 eV for each Cu atom in our tests against measurement. So it makes the real CuCl, CuBr and CuI unstable, and halides with less Cu too stable.", "Without a U, r²SCAN+rVV10 can turn an insulating oxide or halide with moments into a metal.", "r²SCAN+rVV10 can give a metal moments that are too large, or that the real one lacks, and can choose the wrong order."], "caution": "Some of these results are doubtful; see the notes after them.", "structure": {"cell": {"a": 6.172, "c": 26.741}, "sites": [["Cs", "3a", 0, 0, 0], ["Cu", "6c", 0, 0, 0.237], ["Pt", "3b", 0, 0, 0.5], ["Cl", "6c", 0, 0, 0.3186], ["Cl", "18f", 0.0196, 0.3196, 0.5509]], "relaxed_in": "r²SCAN+rVV10", "starting_structure": "a calculated one from the Alexandria database"}, "values": {"magnetic_order": "ferromagnetic", "kind_of_order_is_decided_in_this_method": false, "net_moment_μB_per_formula_unit": 1.0, "magnetisation_T": 0.04, "site_moments_μB": {"Cu": 0.35, "Pt": -0.06, "Cl1": 0.09}, "spin_polarisation_at_fermi_level_percent": -100, "whole_band_gap_of_the_insulating_spin_eV": 1.45, "with_spin_orbit": {"sizes_of_spin_moments_μB": {"Cu": 0.34}, "net_spin_moment_μB_per_formula_unit": 1.0}, "without_it_on_the_same_k_points": {"sizes_of_spin_moments_μB": {"Cu": 0.35}, "net_spin_moment_μB_per_formula_unit": 1.0}, "list_of_orders": [{"order": "parallel spins", "energy_meV_per_magnetic_atom": 0}, {"order": "spins opposed in none of the Cu–Cu pairs at 5.18 Å, none at 6.17 Å and all at 6.27 Å", "energy_meV_per_magnetic_atom": 0.7}, {"order": "spins opposed in 1/3 of the Cu–Cu pairs at 5.18 Å, 1/3 at 6.17 Å and 1/3 at 6.27 Å", "energy_meV_per_magnetic_atom": 8.2}, {"order": "spins opposed in 1/3 of the Cu–Cu pairs at 5.18 Å, 2/3 at 6.17 Å and 1/3 at 6.27 Å", "energy_meV_per_magnetic_atom": 12.7}, {"order": "spins opposed in all of the Cu–Cu pairs at 5.18 Å, none at 6.17 Å and none at 6.27 Å", "energy_meV_per_magnetic_atom": 25}]}, "ground_state": {"method": "r²SCAN+rVV10", "program": "dft", "energy_above_hull_meV_per_atom": 86}, "notes_on_the_results": {"notes": ["By their coarse meshes of k-points, the list's energies can be several meV off.", "The polarisation is averaged over about 0.1 eV, and is negative since it favours the minority spin.", "The crystal's relaxation moved far from the starting structure.", "The magnetic order is undecided, since the lowest states are too close to rank with confidence. One of them has opposed spins and no net moment, and the values are for another.", "This is the lowest state found from 20 collinear starts. The list's distances and energies, per Cu, are from rougher runs with fewer k-points, on the structure relaxed from parallel spins. With the full k-points, and relaxed only where that promised a gain, the best other state lies 0.8 meV per Cu higher. The list leaves out further states, from +13.1 up.", "The ground state's Fermi level lies about 0.1 eV below a gap of about 0.8 eV, with 1 hole between them for every 12 atoms. It is a half-metal, with its gap in the majority spin."]}}